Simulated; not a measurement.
{"formula": "Pt2Ge", "space_group": "P-62m", "property": "Seebeck coefficient against doping and temperature", "of": {"carriers": "electrons"}, "method": {"name": "Boltzmann equation at a constant relaxation time, on HSE06's bands with spin–orbit coupling, as our own script fitted them to its levels and r²SCAN's", "program": "The DFT code and BoltzTraP2 26.3.1", "known_error": "In our tests on five undoped semimetals at 300 K, it had the wrong sign in two, and missed the measured coefficients by 8 to 79 μV/K, while it gave another, Fe₂VAl, a false gap of about 1 eV. In later tests with the DFT code on ScAs and WSi₂, whose bands overlap by over 1 eV, it had the right signs, and missed their small coefficients by up to 7 μV/K. Our only test on a doped crystal whose bands overlap by over 0.1 eV in r²SCAN was Cu₃SbSe₄, which is really a semiconductor, and there it missed measured coefficients by up to 370 μV/K."}, "notes": ["Each mass is that of one parabolic band with as many electrons and the same conductivity or Seebeck coefficient. Those are of the electrons alone, and count the undoped crystal's own among them.", "The values without an axis are for grains of all orientations side by side.", "While one sign of carrier conducts, the coefficient depends on how the relaxation time changes with energy, and not on its length. The second set of values has scattering in proportion to the density of states, which in doped crystals missed measurements by more, nearly always falling short, and sometimes had the wrong sign. Among undoped semimetals it had the measured sign in CoSi, NbP, NbAs, TaAs and ScAs, but on r²SCAN's bands not in Fe₂VAl.", "Doping only moves the Fermi level in the static crystal's bands, which is crude at 10²¹ per cm³. Phonon drag and polarons are left out, and whether the crystal can be so doped or so heated isn't calculated.", "The remaining notes are on the crystal's structure and ground state.", "A real form can lie above another if it is made at high pressure or temperature. DFT can also misrank two forms, as r²SCAN puts rutile above anatase, and hcp Co above bcc."], "caution": "Some of these results are doubtful; see the notes after them.", "values": {"net_doping_per_cm3": [1e+18, 1e+19, 1e+20, 1e+21], "seebeck_coefficient_microvolt_per_K": {"300 K": [2, 2, 2, 3], "600 K": [5, 5, 5, 6], "900 K": [8, 8, 8, 9]}, "seebeck_coefficient_with_scattering_by_density_of_states_microvolt_per_K": {"300 K": [-3, -3, -3, 0], "600 K": [-6, -6, -5, 1], "900 K": [-8, -8, -7, -2]}, "seebeck_coefficient_by_axis_microvolt_per_K": {"a": {"300 K": [1, 1, 1, 1], "600 K": [3, 3, 2, 1], "900 K": [4, 4, 3, 0]}, "c": {"300 K": [3, 3, 4, 5], "600 K": [7, 8, 8, 11], "900 K": [12, 12, 13, 17]}}, "conductivity_over_relaxation_time_1e18_per_ohm_m_s": {"300 K": [380, 380, 370, 360], "600 K": [370, 370, 370, 360], "900 K": [370, 370, 370, 360]}, "conductivity_over_relaxation_time_by_axis_1e18_per_ohm_m_s": {"a": {"300 K": [280, 280, 280, 270], "600 K": [280, 280, 280, 270], "900 K": [280, 280, 280, 280]}, "c": {"300 K": [570, 570, 570, 540], "600 K": [570, 570, 570, 540], "900 K": [560, 560, 560, 530]}}, "undoped_seebeck_coefficient_microvolt_per_K": {"300 K": 2, "600 K": 5, "900 K": 8}, "undoped_seebeck_coefficient_with_scattering_by_density_of_states_microvolt_per_K": {"300 K": -3, "600 K": -6, "900 K": -8}, "undoped_seebeck_coefficient_by_axis_microvolt_per_K": {"a": {"300 K": 1, "600 K": 3, "900 K": 4}, "c": {"300 K": 3, "600 K": 7, "900 K": 12}}, "undoped_conductivity_over_relaxation_time_1e18_per_ohm_m_s": {"300 K": 380, "600 K": 370, "900 K": 370}, "undoped_conductivity_over_relaxation_time_by_axis_1e18_per_ohm_m_s": {"a": {"300 K": 280, "600 K": 280, "900 K": 280}, "c": {"300 K": 570, "600 K": 570, "900 K": 560}}, "undoped_carriers_of_each_sign_per_cm3": {"300 K": 2.1e+21, "600 K": 2.1e+21, "900 K": 2.2e+21}, "fermi_level_above_the_conduction_band_bottom_eV": {"300 K": [1.24, 1.24, 1.25, 1.34], "600 K": [1.24, 1.24, 1.25, 1.34], "900 K": [1.25, 1.25, 1.26, 1.34]}, "conductivity_mass_in_electron_masses": {"300 K": [0.39, 0.39, 0.39, 0.39], "600 K": [0.39, 0.39, 0.39, 0.4], "900 K": [0.39, 0.39, 0.39, 0.4]}, "seebeck_mass_in_electron_masses": {"300 K": [0.66, 0.66, 0.66, 0.65], "600 K": [0.66, 0.66, 0.66, 0.67], "900 K": [0.66, 0.66, 0.66, 0.68]}, "overlap_of_these_bands_eV": 1.81}, "structure": {"cell": {"a": 6.724, "c": 3.558}, "sites": [["Pt", "3f", 0.3782, 0, 0], ["Pt", "3g", 0.7171, 0, 0.5], ["Ge", "1a", 0, 0, 0], ["Ge", "2d", "1/3", "2/3", 0.5]], "relaxed_in": "r²SCAN", "starting_structure": "a calculated one from the Materials Project"}, "ground_state": {"method": "r²SCAN", "program": "dft", "energy_above_hull_meV_per_atom": 69, "magnetic_order": "none"}, "notes_on_the_results": {"notes": ["The bands are r²SCAN's, corrected by a fit to HSE06's own levels at 51 k-points. Near the edges the fit misses a point that is left out of it by about 8 meV, on average.", "The bands have an overlap of 1.81 eV, against an overlap of 1.46 eV in r²SCAN with spin–orbit coupling. A narrow gap or an overlap can change much with the method, and these results with it. HSE06 was made self-consistent on a thin k-mesh, which can widen a narrow gap by about 0.05 eV.", "Within 0.3 eV of their bottom, the conduction bands have minima at Γ (one valley).", "BoltzTraP2 interpolated the bands from 746 k-points that symmetry leaves distinct, and misses further points in and around the overlap by about 7 meV.", "If the real crystal has a gap, even HSE06 may leave it too narrow or closed, since the structure was relaxed without one, which can move the bonds that set it.", "The undoped crystal's own electrons and holes change the coefficient by 10 μV/K or more up to 10²¹ per cm³ at 300 K, up to 10²¹ at 600 K and up to 10²¹ at 900 K, and the second set's often at heavier doping and lower temperature too. Those values, of which some even have their sign reversed, hang on the overlap, and on giving electrons and holes the same relaxation time.", "The undoped values hang on the overlap, and the coefficient above all on the assumption that electrons and holes have the same relaxation time. At 300, 600 and 900 K the two sets disagree even in its sign, so the bands alone don't settle it.", "No doping that was calculated gives the coefficient the carriers' own sign, so they have no power factor.", "The remaining notes are on the crystal's structure and ground state.", "The crystal lies 69 meV per atom above another structure of this formula, one built by analogy with a form of Pt₂Si, in space group I4/mmm."]}, "run_times": {"this_property": ["r²SCAN+SOC single point with band energies, 14 runs (9 atoms, 432 k-points): from 20 s (bands at 9 k-points) to 46 s (bands at 70 k-points) on 16 vCPUs (AMD EPYC), summing to 8.8 min.", "Gaussian-process model of a hybrid's correction to the bands, 4 runs: 2 to 3 s each on 4 vCPUs (AMD EPYC), summing to 9 s.", "HSE06+SOC single point with band energies, 4 runs (9 atoms, 45 k-points, light settings): from 5.2 min (bands at 9 k-points) to 6.5 min (bands at 12 k-points) on 16 vCPUs (AMD EPYC), summing to 24 min.", "BoltzTraP2, band interpolation and Boltzmann transport (9 atoms, 28 bands, 746 irreducible k-points): 49 s on 4 vCPUs (AMD EPYC).", "BoltzTraP2, band interpolation and search for valleys (9 atoms, 28 bands, 746 irreducible k-points): 32 s on 4 vCPUs (AMD EPYC).", "Together these used 8.7 vCPU-hours."]}}